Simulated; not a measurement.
{"formula": "Sr3Ca2Ga2", "space_group": "C2/m", "property": "relaxed structure and formation energy", "method": {"name": "r²SCAN", "program": "dft", "known_error": "On alloys and other crystals with few anions or none in our tests, it missed measured formation enthalpies by 0.05 eV per atom and volumes by 1.5% on average. Its competing phases and elements may have used any of our builds. Put on one zero, their energies agreed within 0.13 meV per atom in nine of ten, but about one magnetic run in fifty ended in another state."}, "notes": ["A learned potential took the relaxation's first steps, and DFT finished it. No distortion of lower symmetry was looked for, except any that an order of spins or orbitals brings, so the crystal may be unstable against one.", "The hull is built from a list of measured and predicted phases of these elements, in the same method. Most of those were relaxed by a learned potential and then loosely by DFT, which in a few left the potential's cell as it was.", "The states at the Fermi level are averaged over about 0.1 eV.", "A label such as Sr1 counts that element's sites, in the structure's order.", "The formation energy is relative to fcc Sr (ferromagnetic in r²SCAN, unlike the real metal; the moments lower that metal by about 8 meV per Sr atom), fcc Ca and α-Ga.", "Our list of phases has no other structure of this formula, so none was compared."], "caution": "Some of these results are doubtful; see the notes after them.", "structure": {"cell": {"a": 14.406, "b": 4.136, "c": 9.52, "beta": 113.21}, "sites": [["Sr", "2a", 0, 0, 0], ["Sr", "4i", 0.1221, 0, 0.4382], ["Ca", "4i", 0.3289, 0, 0.1672], ["Ga", "4i", 0.3162, 0, 0.7919]], "relaxed_in": "r²SCAN", "before_relaxation": {"source": "a calculated one from the Alexandria database", "space_group": "C2/m", "cell": {"a": 14.478, "b": 4.128, "c": 9.581, "beta": 113.51}, "sites": [["Sr", "2a", 0, 0, 0], ["Sr", "4i", 0.1227, 0, 0.4395], ["Ca", "4i", 0.3298, 0, 0.1658], ["Ga", "4i", 0.3157, 0, 0.7903]]}}, "values": {"formation_energy_eV_per_atom": -0.281, "energy_above_hull_meV_per_atom": 43, "cohesive_energy_eV_per_atom": 2.46, "band_gap_eV": 0.0, "states_at_fermi_level_per_eV_per_atom": 0.62, "unenhanced_sommerfeld_coefficient_mJ_per_K2_per_mol_of_atoms": 1.45, "density_g_per_cm3": 3.07, "volume_Å3_per_atom": 37.23, "magnetic_order": "ferromagnetic", "kind_of_order_is_decided_in_this_method": false, "net_moment_μB_per_formula_unit": 0.2, "dimensions_of_bonding": 3, "is_polar": false, "nearest_neighbours_Å": {"Ca–Ga": 3.07, "Sr–Ga": 3.33}, "neighbours": {"Sr1": "4 Ga at 3.33 Å, 2 Sr at 3.84 Å and 4 Ca at 4.00 Å", "Sr2": "3 Ga (2 at 3.38 and 1 at 3.42 Å), 6 Sr at 3.84 to 4.14 Å and 2 Ca at 4.10 Å", "Ca": "3 Ga (2 at 3.07 and 1 at 3.51 Å, the nearest two 85° apart), 2 Ca at 3.72 Å and 4 Sr (2 at 4.00 and 2 at 4.10 Å)", "Ga": "3 Ca (2 at 3.07 and 1 at 3.51 Å) and 5 Sr (2 at 3.33, 2 at 3.38 and 1 at 3.42 Å)"}, "lowest_mixture_of_other_formulas": [{"formula": "Ca28Ga11", "space_group": "Imm2", "share_of_atoms": 0.398, "formation_energy_eV_per_atom": -0.362, "structure_is_from": "the Materials Project"}, {"formula": "Sr8Ga7", "space_group": "P2_13", "share_of_atoms": 0.372, "formation_energy_eV_per_atom": -0.481, "structure_is_from": "the Materials Project"}, {"formula": "Sr", "share_of_atoms": 0.23}], "energy_above_that_mixture_meV_per_atom": 43}, "notes_on_the_results": {"notes": ["A rougher run with slight opposed spins ended close enough in energy to parallel spins that those may not be the lowest, so the kind of order isn't decided.", "DFT often gives a metal weak moments that the real one lacks, so this one's may not be real."]}, "run_times": {"relaxation_and_ground_state": ["The learned potential PET-MAD, first guess at the structure, which DFT may not use (7 atoms): 13 s on 4 vCPUs (AMD EPYC).", "r²SCAN single point, 6 runs (7 atoms): from 9 s (120 k-points, light settings) to 49 s (120 k-points, spin-polarised, light settings) on 4 vCPUs (AMD EPYC), summing to 2.6 min.", "r²SCAN single point, 4 runs (14 atoms, spin-polarised, light settings): from 17 s (60 k-points) to 26 s (72 k-points) on 16 vCPUs (AMD EPYC), summing to 85 s.", "r²SCAN relaxation, 4 runs (7 atoms): from 9 s (144 k-points, 6 steps) to 46 s (441 k-points, spin-polarised, 4 steps) on 16 vCPUs (AMD EPYC), summing to 1.7 min.", "r²SCAN single point with band energies (7 atoms, 441 k-points, bands at 268 k-points, spin-polarised): 38 s on 16 vCPUs (AMD EPYC).", "Together these used 71 vCPU-minutes."]}}